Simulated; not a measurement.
{"material": "Sn(100) on NaF(110) (rock salt structure)", "family": "metal films on oxides and halides", "design": {"metal": "Sn(100)", "substrate": "NaF(110)"}, "interface": "Sn(100) on NaF(110) (rock salt structure)", "metal_structure": "β-tin", "model": "A clean film on a clean face, at 0 K. It is strained to a common cell with at least six of its atoms to a layer, and never to a smaller one or a multiple of that, even where the two lattices match, so it usually meets the face at many different sites. The work of adhesion is the work to part them, or twice the metal's surface energy if that is less. The contact angle follows from it by the Young–Dupré equation.", "method": "r²SCAN+rVV10 with PAW at 450 eV, in the DFT code. The learned potential PET-MAD searched for the face's reconstruction and the film's placing, and DFT relaxed the lowest that it found, with the ceramic's lower half held and the film's outer layers rigid. There is no dipole correction. Each material's crystal and surface energy, and an insulator's band edges, were calculated once beforehand, and aren't among this design's timed runs.", "check_against_measurements": {"summary": "The work of adhesion was compared with published wetting, mostly read at second hand (Harding 1970, Ogino 1973, Li 1992, Gladkikh 2015, and others). Nearly all is of liquid drops, whose works were divided by 0.78, the median ratio of the liquids' measured tensions to the calculated surface energies. On 46 pairs, changes were 0.73 J/m² off, against 0.84 for predicting none, but changes of substrate alone were no better than predicting none, and Fe, Co and Ni on silica came out about 1 J/m² too low. So the least change is supported only for a change of metal. A single contact angle, fitted to all pairs, does better, at 0.60. Pairs that reacted in the laboratory were left out, though some are allowed here, such as Ti on MgO. The angle was not scored, and the height and the barrier are unchecked. Three pairs that were found later, on Y₂O₃ and BaTiO₃, were missed by 0.4 to 0.6 J/m², and leave those figures nearly as they are. Only 16 of the listed crystals were compared, so the rest are unchecked, as are films of Sb, Bi and compounds.", "properties": {"work of adhesion": {"bar": "missed, with an error in a change of 0.73 J/m² where at most 0.45 was allowed, and 73% of signs right where 80% were needed", "least_change_taken_as_resolved": "0.8 J/m²"}}, "failed": {"a work of adhesion's change between two substrates": "an error in a change of 0.68 J/m², against a bar of 0.45 and 0.60 for predicting no change"}}, "work_of_adhesion_J_per_m2": 0.35, "work_to_part_J_per_m2": 0.35, "work_to_part_before_sides_relax_J_per_m2": 0.38, "work_to_part_by_PET_MAD_J_per_m2": 0.18, "given_back_as_sides_relax_J_per_m2": {"film": 0.02, "ceramic": 0.02}, "contact_angle_degrees": 114, "metal_surface_energy_J_per_m2": 0.59, "ceramic_surface_energy_mean_of_both_faces_J_per_m2": 0.83, "first_layer_above_highest_ceramic_atom_angstrom": 2.81, "first_layer_to_nearest_ceramic_atom": {"Sn–F": {"least_angstrom": 2.54, "mean_angstrom": 3.34, "film_atoms": 10, "film_atoms_near_the_least": 2, "near_means_within_angstrom": 0.35}, "Sn–Na": {"least_angstrom": 3.21, "mean_angstrom": 3.4, "film_atoms": 10, "film_atoms_near_the_least": 8, "near_means_within_angstrom": 0.35}}, "in_the_top_angstrom_of_a_cell_of_the_bare_face": "1 F and 1 Na", "area_angstrom2": 88.6, "film_principal_strains": [0.0037, -0.0459], "angle_as_laid_between_film_shortest_in_plane_bond_and_face_shortest_repeat_degrees": 38.9, "k_mesh": [5, 2, 1], "electron_barrier_with_HSE06_edges_eV": 3.62, "ceramic_HSE06_gap_on_its_mesh_eV": 8.73, "barrier_range_over_the_middle_atoms_eV": 0.24, "barrier_definition": "The bulk's HSE06 conduction edge, lined up on the electrostatic potential at the slab's middle atoms, less the slab's r²SCAN+rVV10 Fermi level. The range is the span of those atoms' line-ups. That span is between single sites of a thin, relaxed slab, and isn't the mean's error. In 173 test designs the innermost atoms alone moved the mean by at most about 0.25 eV.", "bulk_HSE06_and_r2SCAN_edges_seconds_on_16_CPUs": 4, "structure_relaxed_by_PET_MAD": {"cell_angstrom": [[3.232, 4.571, 0.0], [-12.928, 9.141, 0.0], [0.0, 0.0, 30.972]], "elements": ["F", "F", "F", "F", "F", "F", "Na", "Na", "Na", "Na", "Na", "Na", "F", "F", "F", "F", "F", "F", "Na", "Na", "Na", "Na", "Na", "Na", "F", "F", "F", "F", "F", "F", "Na", "Na", "Na", "Na", "Na", "Na", "F", "F", "F", "F", "F", "F", "Na", "Na", "Na", "Na", "Na", "Na", "F", "F", "F", "F", "F", "F", "Na", "Na", "Na", "Na", "Na", "Na", "F", "F", "F", "F", "F", "F", "Na", "Na", "Na", "Na", "Na", "Na", "Sn", "Sn", "Sn", "Sn", "Sn", "Sn", "Sn", "Sn", "Sn", "Sn", "Sn", "Sn", "Sn", "Sn", "Sn", "Sn", "Sn", "Sn", "Sn", "Sn", "Sn", "Sn", "Sn", "Sn", "Sn", "Sn", "Sn", "Sn", "Sn", "Sn", "Sn", "Sn", "Sn", "Sn", "Sn", "Sn", "Sn", "Sn", "Sn", "Sn"], "positions_angstrom": [[-9.696, 11.424, 5.5], [-6.464, 6.853, 5.5], [-6.464, 11.424, 5.5], [-3.232, 6.853, 5.5], [-0.0, 2.282, 5.5], [-0.0, 6.853, 5.5], [-9.695, 9.138, 5.534], [-3.231, 9.138, 5.534], [-6.463, 9.138, 5.534], [-3.231, 4.568, 5.534], [-9.695, 13.709, 5.534], [0.001, 4.568, 5.534], [-8.079, 9.139, 7.065], [-4.847, 4.569, 7.065], [-4.847, 9.139, 7.065], [-1.615, 4.569, 7.065], [-11.311, 9.139, 7.065], [1.616, 4.569, 7.065], [-8.08, 11.424, 7.053], [-4.848, 6.854, 7.053], [-8.08, 6.854, 7.053], [-1.616, 6.854, 7.053], [-11.312, 11.424, 7.053], [-1.616, 2.283, 7.053], [-9.696, 11.427, 8.72], [-6.464, 6.856, 8.72], [-9.696, 6.856, 8.72], [-3.232, 6.856, 8.72], [-0.0, 2.285, 8.72], [-3.232, 2.285, 8.72], [-9.696, 9.141, 8.72], [-6.464, 4.571, 8.72], [-6.464, 9.141, 8.72], [-3.232, 4.571, 8.72], [0.0, 0.0, 8.72], [-0.0, 4.571, 8.72], [-8.082, 9.143, 10.34], [-4.834, 4.578, 10.396], [-4.834, 9.147, 10.346], [-1.61, 4.578, 10.359], [-11.329, 9.145, 10.339], [1.604, 4.575, 10.4], [-8.081, 11.425, 10.307], [-4.85, 6.878, 10.315], [-8.081, 6.861, 10.31], [-1.617, 6.863, 10.322], [1.616, 2.275, 10.312], [-1.615, 2.29, 10.326], [-9.719, 11.418, 11.979], [-6.444, 6.884, 11.99], [-6.465, 11.429, 11.951], [-3.234, 6.905, 12.031], [-0.004, 2.271, 12.037], [0.004, 6.862, 12.038], [-9.7, 9.119, 11.962], [-3.232, 9.198, 11.988], [-6.481, 9.174, 11.974], [-3.219, 4.599, 11.983], [3.234, 4.539, 11.986], [0.003, 4.565, 12.006], [-8.118, 9.143, 13.553], [-4.731, 4.658, 13.753], [-4.84, 9.249, 13.512], [-1.617, 4.582, 13.51], [-11.333, 9.065, 13.499], [1.626, 4.526, 13.824], [-8.06, 11.396, 13.491], [-4.891, 7.077, 13.53], [-8.1, 6.903, 13.505], [-1.638, 6.8, 13.537], [1.653, 2.11, 13.518], [-1.61, 2.371, 13.557], [-8.597, 15.114, 16.638], [-11.163, 16.954, 16.702], [-13.922, 18.563, 15.955], [-16.355, 20.476, 16.604], [-18.868, 22.444, 16.391], [-11.225, 13.572, 16.094], [-13.792, 15.338, 16.66], [-16.486, 17.044, 16.675], [-19.03, 18.959, 16.545], [-21.593, 20.914, 16.657], [-8.978, 11.946, 19.552], [-11.528, 13.756, 19.578], [-14.124, 15.602, 19.563], [-16.721, 17.409, 19.587], [-19.299, 19.241, 19.524], [-8.315, 14.911, 19.562], [-10.883, 16.727, 19.597], [-13.495, 18.575, 19.566], [-16.065, 20.369, 19.518], [-18.674, 22.224, 19.479], [-8.784, 15.24, 22.538], [-11.37, 17.068, 22.538], [-13.956, 18.896, 22.538], [-16.541, 20.725, 22.538], [-19.127, 22.553, 22.538], [-11.047, 13.412, 22.538], [-13.632, 15.24, 22.538], [-16.218, 17.068, 22.538], [-18.803, 18.896, 22.538], [-21.389, 20.725, 22.538], [-9.108, 12.04, 25.472], [-11.693, 13.869, 25.472], [-14.279, 15.697, 25.472], [-16.864, 17.525, 25.472], [-19.45, 19.354, 25.472], [-8.138, 14.783, 25.472], [-10.724, 16.611, 25.472], [-13.309, 18.439, 25.472], [-15.895, 20.268, 25.472], [-18.48, 22.096, 25.472]]}, "structure_relaxed_by_DFT": {"cell_angstrom": [[3.232, 4.571, 0.0], [-12.928, 9.141, 0.0], [0.0, 0.0, 30.972]], "elements": ["F", "F", "F", "F", "F", "F", "Na", "Na", "Na", "Na", "Na", "Na", "F", "F", "F", "F", "F", "F", "Na", "Na", "Na", "Na", "Na", "Na", "F", "F", "F", "F", "F", "F", "Na", "Na", "Na", "Na", "Na", "Na", "F", "F", "F", "F", "F", "F", "Na", "Na", "Na", "Na", "Na", "Na", "F", "F", "F", "F", "F", "F", "Na", "Na", "Na", "Na", "Na", "Na", "F", "F", "F", "F", "F", "F", "Na", "Na", "Na", "Na", "Na", "Na", "Sn", "Sn", "Sn", "Sn", "Sn", "Sn", "Sn", "Sn", "Sn", "Sn", "Sn", "Sn", "Sn", "Sn", "Sn", "Sn", "Sn", "Sn", "Sn", "Sn", "Sn", "Sn", "Sn", "Sn", "Sn", "Sn", "Sn", "Sn", "Sn", "Sn", "Sn", "Sn", "Sn", "Sn", "Sn", "Sn", "Sn", "Sn", "Sn", "Sn"], "positions_angstrom": [[-9.696, 11.424, 5.5], [-6.464, 6.853, 5.5], [-6.464, 11.424, 5.5], [-3.232, 6.853, 5.5], [-0.0, 2.282, 5.5], [-0.0, 6.853, 5.5], [-9.695, 9.138, 5.534], [-3.231, 9.138, 5.534], [-6.463, 9.138, 5.534], [-3.231, 4.568, 5.534], [-9.695, 13.709, 5.534], [0.001, 4.568, 5.534], [-8.079, 9.139, 7.065], [-4.847, 4.569, 7.065], [-4.847, 9.139, 7.065], [-1.615, 4.569, 7.065], [-11.311, 9.139, 7.065], [1.616, 4.569, 7.065], [-8.08, 11.424, 7.053], [-4.848, 6.854, 7.053], [-8.08, 6.854, 7.053], [-1.616, 6.854, 7.053], [-11.312, 11.424, 7.053], [-1.616, 2.283, 7.053], [-9.696, 11.427, 8.72], [-6.464, 6.856, 8.72], [-9.696, 6.856, 8.72], [-3.232, 6.856, 8.72], [0.0, 2.285, 8.72], [-3.232, 2.285, 8.72], [-9.696, 9.141, 8.72], [-6.464, 4.571, 8.72], [-6.464, 9.141, 8.72], [-3.232, 4.571, 8.72], [0.0, 0.0, 8.72], [0.0, 4.571, 8.72], [-8.076, 9.145, 10.307], [-4.838, 4.576, 10.353], [-4.834, 9.145, 10.321], [-1.613, 4.575, 10.332], [-11.322, 9.147, 10.312], [1.61, 4.574, 10.357], [-8.078, 11.43, 10.304], [-4.841, 6.871, 10.319], [-8.071, 6.858, 10.31], [-1.614, 6.858, 10.328], [1.612, 2.281, 10.31], [-1.617, 2.294, 10.326], [-9.7, 11.43, 11.931], [-6.45, 6.874, 11.95], [-6.454, 11.433, 11.918], [-3.23, 6.891, 11.982], [0.001, 2.277, 11.979], [0.002, 6.859, 11.987], [-9.688, 9.136, 11.936], [-3.211, 9.178, 11.999], [-6.46, 9.161, 11.953], [-3.226, 4.592, 11.989], [3.23, 4.558, 11.98], [0.012, 4.567, 12.001], [-8.086, 9.155, 13.463], [-4.784, 4.634, 13.63], [-4.847, 9.207, 13.48], [-1.607, 4.576, 13.485], [-11.302, 9.104, 13.452], [1.632, 4.534, 13.652], [-8.054, 11.413, 13.446], [-4.878, 6.979, 13.504], [-8.092, 6.895, 13.477], [-1.632, 6.844, 13.519], [1.659, 2.193, 13.471], [-1.612, 2.321, 13.515], [-8.717, 15.09, 16.546], [-11.271, 17.006, 16.638], [-13.888, 18.693, 16.122], [-16.446, 20.549, 16.529], [-19.023, 22.447, 16.425], [-11.235, 13.486, 16.184], [-13.763, 15.299, 16.597], [-16.41, 17.105, 16.545], [-18.999, 18.921, 16.458], [-21.573, 20.816, 16.588], [-9.015, 11.922, 19.455], [-11.573, 13.73, 19.293], [-14.168, 15.576, 19.465], [-16.751, 17.375, 19.448], [-19.336, 19.215, 19.401], [-8.329, 14.868, 19.438], [-10.899, 16.68, 19.498], [-13.505, 18.528, 19.214], [-16.08, 20.329, 19.412], [-18.68, 22.18, 19.377], [-8.818, 15.213, 22.386], [-11.403, 17.041, 22.386], [-13.989, 18.87, 22.386], [-16.574, 20.698, 22.386], [-19.16, 22.526, 22.386], [-11.08, 13.385, 22.386], [-13.666, 15.213, 22.386], [-16.251, 17.041, 22.386], [-18.837, 18.87, 22.386], [-21.422, 20.698, 22.386], [-9.141, 12.014, 25.32], [-11.727, 13.842, 25.32], [-14.312, 15.67, 25.32], [-16.898, 17.498, 25.32], [-19.483, 19.327, 25.32], [-8.172, 14.756, 25.32], [-10.757, 16.584, 25.32], [-13.343, 18.412, 25.32], [-15.928, 20.241, 25.32], [-18.514, 22.069, 25.32]]}, "run_times": ["search of a film's placings with PET-MAD (112 atoms): 54 s on 16 vCPUs (AMD EPYC).", "r²SCAN+rVV10 relaxation of a slab, 5 runs (40 to 112 atoms): 66 to 527 s each on 16 vCPUs (AMD EPYC).", "r²SCAN+rVV10 levels of a slab (112 atoms): 87 s on 16 vCPUs (AMD EPYC)."]}